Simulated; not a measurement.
{"material": "amorphous Si₇₁Sr₁₉La₁₀ oxide", "nominal_atomic_percent": {"La": 3.62, "O": 63.77, "Si": 25.72, "Sr": 6.88}, "how_its_cells_were_made": "The learned potential PET-MAD-S 1.6 cooled 6 melts of about 101 atoms (starting temperature 3900 to 4200 K) at 86 to 93 K/ps, with its pressure corrected to DFT's, to 45% of their starting temperature, and then to 300 K in a few ps. VASP, in r²SCAN+rVV10 without spin, then relaxed each glass's atoms and volume at 0 K. Springs kept the hot anions from pairing. So fast a quench leaves more disorder than a real glass has, and the composition may really crystallise or unmix.", "cell": "Number 3 of 6. One cell's values scatter about the glass's.", "atoms_in_the_cell": {"La": 4, "O": 65, "Si": 26, "Sr": 7}, "structure": {"method": "A learned potential's quench, last relaxed in r²SCAN+rVV10 by our DFT code.", "cubic_cell_side_angstrom": 11.139, "positions_angstrom": {"La": [[9.27, 9.51, 0.35], [4.64, 8.74, 11.01], [4.11, 8.42, 4.75], [1.08, 6.51, 10.92]], "O": [[3.15, 6.69, 0.74], [11.13, 10.28, 9.62], [5.7, 4.44, 5.52], [8.95, 3.14, 0.31], [3.42, 3.35, 6.31], [7.73, 5.68, 2.74], [1.72, 3.82, 3.46], [5.22, 7.53, 6.56], [2.47, 0.01, 9.02], [10.34, 0.37, 7.34], [2.78, 3.43, 1.18], [5.56, 3.01, 7.78], [0.64, 2.01, 2.23], [2.33, 9.76, 5.09], [7.82, 0.27, 1.18], [6.27, 9.95, 9.08], [0.52, 0.48, 5.03], [0.8, 2.29, 6.87], [9.09, 6.36, 4.86], [8.19, 3.3, 7.75], [8.02, 5.52, 9.06], [8.72, 10.76, 9.24], [1.39, 9.2, 7.76], [4.35, 11.12, 10.97], [6.94, 1.55, 9.54], [9.23, 3.67, 2.78], [9.6, 2.08, 5.38], [0.48, 6.96, 3.57], [4.46, 7.58, 9.05], [4.83, 4.1, 10.96], [2.83, 6.11, 3.52], [0.7, 5.16, 1.93], [0.46, 5.16, 5.11], [2.15, 8.83, 10.34], [8.43, 7.78, 10.12], [0.45, 3.45, 0.23], [0.05, 8.22, 1.22], [6.44, 6.23, 11.1], [5.9, 10.26, 4.94], [2.39, 4.72, 9.91], [4.35, 5.3, 7.74], [0.01, 7.47, 6.29], [8.96, 5.62, 0.5], [10.26, 4.13, 9.28], [7.15, 0.83, 7.32], [4.37, 8.01, 2.53], [6.71, 1.74, 3.96], [0.77, 6.69, 8.62], [1.82, 0.65, 0.29], [4.18, 1.1, 4.52], [3.38, 2.25, 10.01], [10.36, 1.62, 9.77], [6.81, 9.05, 1.15], [4.91, 5.41, 2.13], [9.77, 5.26, 6.99], [9.23, 7.9, 2.73], [6.88, 3.94, 1.26], [5.55, 11.04, 2.53], [11.07, 9.42, 3.74], [8.16, 9.33, 6.13], [1.8, 10.9, 2.78], [7.92, 10.2, 3.43], [7.03, 7.9, 4.19], [2.69, 7.12, 6.87], [10.64, 11.04, 1.39]], "Si": [[8.0, 6.31, 10.54], [10.86, 8.12, 2.79], [8.5, 4.36, 1.55], [10.44, 6.13, 5.72], [3.05, 0.71, 10.4], [4.19, 6.91, 7.64], [1.53, 9.8, 9.26], [6.95, 2.29, 8.05], [8.22, 6.94, 3.57], [10.28, 3.05, 10.56], [1.2, 5.44, 3.56], [10.19, 0.28, 8.91], [1.15, 10.38, 4.19], [7.37, 9.44, 4.79], [5.75, 5.01, 0.8], [1.19, 7.63, 7.41], [6.97, 10.35, 2.06], [3.24, 3.7, 10.76], [1.2, 3.52, 1.81], [7.19, 0.04, 8.79], [9.08, 4.56, 8.28], [4.79, 4.06, 6.77], [0.94, 0.53, 1.63], [10.82, 1.43, 6.14], [5.61, 0.58, 4.08], [3.74, 6.58, 2.22]], "Sr": [[1.57, 4.37, 7.6], [6.0, 1.72, 0.59], [4.06, 3.48, 3.87], [7.25, 8.04, 7.86], [9.35, 1.28, 3.05], [7.95, 3.77, 4.85], [2.79, 0.95, 6.49]]}}, "density": {"method": "The volume that VASP's r²SCAN+rVV10 gave after the learned potential's quench.", "known_error": "It was 4% from the measured density (root mean square) in 45 oxide glasses and dense films.", "g_per_cm3": 3.53}, "thermal_conductivity": {"method": "Calculated by the harmonic theory of Allen and Feldman, in r²SCAN+rVV10 without spin, by our plane-wave PAW DFT code. That relaxed the cell's atoms again at its volume, to 0.003 eV/Å, and found its force constants by perturbation theory, at 500 eV and Γ. They were interpolated to 4×4×4 wavevectors, with the long-ranged forces of the Born charges. A mode's diffusivity sums its couplings to the others by the heat flux, and we gave that sum's delta function a Gaussian's standard deviation of 1.3 meV, which is four spacings of the lower half of the modes. The modes have Bose–Einstein statistics, and the structure is frozen at every temperature. Anharmonicity, the long free paths of sound waves, any electrons' heat and a film's interfaces are left out.", "known_error": "It usually reads low, and it failed its check on films. For about 55 bulk oxide glasses at room temperature, it gave a median 0.8 of the measured value, and 0.65 to 1.1 for eight in ten. About a quarter of those were measured as diffusivities, which we multiplied by our own heat capacities. For 19 oxide and nitride films the median was 0.8 too, but that range was 0.5 to 1.6, and it predicted the changes between one laboratory's films no better than assuming none. In–Zn and In–Ga–Zn oxides read 0.45 to 0.75, and no oxide of Hf or Zr could be checked. Other temperatures are nearly unchecked, and the cold values can be much lower still, as Si₃N₄'s was at 100 K.", "at_300_k_w_per_m_k": 0.716, "along_x_y_and_z_at_300_k_w_per_m_k": [0.701, 0.756, 0.69], "by_temperature_w_per_m_k": {"100 K": 0.384, "150 K": 0.513, "200 K": 0.602, "250 K": 0.667, "300 K": 0.716, "400 K": 0.783, "500 K": 0.826, "600 K": 0.854}}, "dielectric_response": {"method": "Perturbation theory in r²SCAN+rVV10 by our DFT code, on a shifted 2×2×2 mesh, with the ions' part from the harmonic modes at Γ. One soft mode can dominate that part in a cell.", "known_error": "These weren't themselves checked against measurements. In 356 oxide cells both constants were a median 2% above those of a method in VASP, whose static constant erred by about 25% against measured oxides. That one was 1.6 to 1.8 times too high for five of nine films with much La or Zr, and only 0.4 to 0.6 of the four highest measured constants, those of Nb₂O₅, SrTa₂O₆, LaLuO₃ and a bismuth borate.", "electronic_dielectric_constant": 2.73, "static_dielectric_constant": 8.31, "mean_born_charges_e": {"La": 3.99, "O": -1.8, "Si": 3.21, "Sr": 2.47}}, "run_times": ["r²SCAN+rVV10 relaxation, perturbation theory with a field and Allen–Feldman sums in our DFT code (102 atoms): 466 s on 16 vCPUs (AMD EPYC)."]}